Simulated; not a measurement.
{"formula": "CaYTeSe", "space_group": "R3m", "property": "Bader charges", "method": {"name": "r²SCAN+rVV10, with Bader's analysis of the density", "program": "our DFT code", "known_error": "In our tests on over 100 crystals, our DFT code's and VASP's mean charges of an element differed by 0.01 e in the median, and by about 0.3 e at most, in perchlorates, where our DFT code's match a calculation with all the electrons."}, "notes": ["A Bader charge is not an oxidation state: in a salt it's usually smaller, and in an alloy it also counts how the atoms share the space.", "Our own script averages the atoms' charges, and gives any maximum of the density on a bond between two like atoms of a non-metal or metalloid to those atoms.", "Electrons between the atoms, as in an electride, count as an atom's unless the density has a maximum there.", "The values leave out spin–orbit coupling."], "values": {"mean_charges_e": {"Ca": 1.41, "Y": 1.72, "Te": -1.5, "Se": -1.63}, "mean_basin_volumes_Å3": {"Ca": 14.1, "Y": 16.8, "Te": 42.4, "Se": 35.4}}, "structure": {"cell": {"a": 4.213, "c": 21.202}, "sites": [["Ca", "3a", 0, 0, 0], ["Y", "3a", 0, 0, 0.4857], ["Te", "3a", 0, 0, 0.2409], ["Se", "3a", 0, 0, 0.7434]], "relaxed_in": "r²SCAN+rVV10", "starting_structure": "a calculated one from the Alexandria database"}, "ground_state": {"method": "r²SCAN+rVV10", "program": "our DFT code", "energy_above_hull_meV_per_atom": 57, "magnetic_order": "none"}, "run_times": {"this_property": ["Our DFT code, r²SCAN+rVV10 single point with Bader charges (4 atoms, 2,048 k-points): 41 s on 4 vCPUs (AMD EPYC)."]}}